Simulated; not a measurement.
{"formula": "Li2BrCl", "space_group": "P3m1", "property": "band gap", "method": {"name": "HSE06, without phonons or spin–orbit coupling, but for the values that name the coupling", "program": "dft"}, "notes": ["The change that spin–orbit coupling makes to the gap is from HSE06 made self-consistent with it."], "values": {"band_gap_eV": 6.36, "gap_type": "direct", "valence_top_at": "Γ", "conduction_bottom_at": "Γ", "least_direct_gap_eV": 6.36, "band_gap_with_spin_orbit_eV": 6.18, "least_direct_gap_with_spin_orbit_eV": 6.18}, "structure": {"cell": {"a": 4.028, "c": 6.461}, "sites": [["Li", "1a", 0, 0, 0], ["Li", "1b", "1/3", "2/3", 0.4668], ["Br", "1a", 0, 0, 0.6047], ["Cl", "1b", "1/3", "2/3", 0.1019]], "relaxed_in": "r²SCAN", "starting_structure": "a calculated one, made by putting other elements into a structure from the Materials Project or the Crystallography Open Database and relaxing it with the learned potential PET-OMat"}, "ground_state": {"method": "r²SCAN", "program": "dft", "energy_above_hull_meV_per_atom": 8, "band_gap_eV": 5.8, "magnetic_order": "none"}, "notes_on_the_results": {"on_the_method": {"known_error": "In our tests on 19 halides to which it gave over 6 eV, HSE06 was 2 eV narrower than the measured gap on average."}}, "run_times": {"this_property": ["HSE06 single point with band energies (4 atoms, 75 k-points, bands at 3 k-points): 5 s on 16 vCPUs (AMD EPYC).", "r²SCAN+SOC single point with band energies (4 atoms, 75 k-points, with a search for the band edges over many further k-points): 4 s on 16 vCPUs (AMD EPYC).", "HSE06+SOC single point (4 atoms, 75 k-points): 16 s on 16 vCPUs (AMD EPYC).", "Together these used 6.7 vCPU-minutes."]}}